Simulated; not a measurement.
{"material": "amorphous Hf₆₈Zr₂₃Al₉ oxide", "nominal_atomic_percent": {"Al": 3.05, "Hf": 23.01, "O": 66.16, "Zr": 7.78}, "how_its_cells_were_made": "The learned potential PET-MAD-S 1.6 cooled 6 melts of about 100 atoms (starting temperature 4200 to 4500 K) at 92 to 99 K/ps, with its pressure corrected to DFT's, to 45% of their starting temperature, and then to 300 K in a few ps. VASP, in r²SCAN+rVV10 without spin, then relaxed each glass's atoms and volume at 0 K. Springs kept the hot anions from pairing. So fast a quench leaves more disorder than a real glass has, and the composition may really crystallise or unmix.", "cell": "Number 3 of 6. One cell's values scatter about the glass's.", "atoms_in_the_cell": {"Al": 4, "Hf": 23, "O": 68, "Zr": 8}, "structure": {"method": "A learned potential's quench, last relaxed in r²SCAN+rVV10 by our DFT code.", "cubic_cell_side_angstrom": 10.735, "positions_angstrom": {"Al": [[1.7, 1.17, 3.67], [5.43, 7.17, 9.56], [7.13, 10.51, 6.52], [6.51, 1.27, 4.41]], "Hf": [[0.61, 9.44, 6.06], [3.59, 3.42, 4.46], [1.81, 6.44, 4.59], [8.41, 6.25, 2.1], [5.59, 7.36, 6.38], [8.2, 4.71, 9.1], [0.44, 8.86, 2.65], [2.69, 7.51, 0.78], [8.75, 9.72, 0.39], [9.17, 7.08, 5.27], [5.14, 5.06, 1.51], [1.47, 1.66, 6.97], [1.62, 10.1, 9.94], [3.61, 4.68, 7.5], [0.28, 4.58, 7.57], [4.07, 9.94, 5.34], [8.21, 7.83, 8.27], [7.21, 4.56, 5.94], [5.22, 10.21, 10.28], [2.62, 7.84, 8.03], [9.42, 1.06, 3.18], [10.32, 4.06, 4.13], [1.99, 3.95, 1.69]], "O": [[6.78, 4.04, 1.34], [4.54, 6.6, 0.27], [9.35, 8.37, 9.8], [0.06, 5.71, 5.55], [1.51, 4.6, 3.6], [2.24, 2.1, 5.08], [2.95, 5.14, 5.6], [10.54, 0.52, 6.44], [6.94, 6.35, 9.08], [10.46, 4.4, 9.63], [7.64, 6.56, 6.56], [0.15, 7.98, 4.46], [1.4, 2.67, 0.25], [9.61, 6.25, 8.4], [8.94, 4.11, 7.14], [10.15, 7.43, 1.59], [2.14, 7.91, 5.97], [4.25, 8.78, 7.02], [5.67, 10.41, 3.74], [3.88, 4.81, 2.96], [6.29, 8.7, 9.42], [1.23, 9.3, 8.04], [6.98, 8.85, 6.89], [6.66, 4.0, 7.89], [2.98, 10.54, 3.61], [2.36, 10.63, 6.2], [1.87, 5.95, 7.94], [5.51, 0.46, 6.11], [2.2, 7.45, 2.83], [9.54, 9.98, 2.2], [8.04, 0.32, 5.11], [4.48, 3.41, 8.87], [5.44, 5.43, 5.82], [6.28, 6.45, 2.48], [0.25, 3.18, 6.03], [9.61, 8.46, 6.72], [4.85, 0.87, 8.9], [8.46, 5.25, 4.42], [0.45, 10.57, 3.97], [10.51, 0.1, 10.29], [8.13, 7.84, 3.79], [7.4, 1.41, 2.82], [3.68, 3.87, 0.58], [9.29, 1.7, 1.23], [7.59, 8.35, 1.31], [8.61, 5.8, 0.17], [10.41, 2.23, 8.21], [0.35, 2.28, 3.06], [1.38, 7.75, 9.95], [5.05, 2.15, 3.79], [6.89, 2.6, 5.69], [9.86, 4.84, 2.34], [5.03, 8.12, 4.64], [3.6, 8.75, 9.77], [5.26, 1.59, 0.72], [7.61, 1.0, 7.69], [7.22, 0.15, 10.7], [2.08, 1.04, 8.86], [1.62, 5.76, 0.74], [3.24, 0.33, 0.29], [4.46, 6.55, 8.14], [2.01, 3.47, 7.9], [4.29, 3.04, 6.37], [8.26, 2.9, 9.97], [2.84, 2.2, 2.62], [4.97, 9.44, 1.49], [9.07, 2.56, 4.54], [1.65, 9.3, 1.15]], "Zr": [[7.27, 2.14, 0.9], [10.54, 6.42, 10.43], [10.31, 2.23, 10.21], [4.35, 0.67, 2.36], [5.7, 2.19, 7.59], [6.29, 8.51, 2.85], [9.08, 1.97, 6.53], [3.41, 2.18, 10.09]]}}, "density": {"method": "The volume that VASP's r²SCAN+rVV10 gave after the learned potential's quench.", "known_error": "It was 4% from the measured density (root mean square) in 45 oxide glasses and dense films.", "g_per_cm3": 8.1}, "thermal_conductivity": {"method": "Calculated by the harmonic theory of Allen and Feldman, in r²SCAN+rVV10 without spin, by our plane-wave PAW DFT code. That relaxed the cell's atoms again at its volume, to 0.003 eV/Å, and found its force constants by perturbation theory, at 500 eV and Γ. They were interpolated to 4×4×4 wavevectors, with the long-ranged forces of the Born charges. A mode's diffusivity sums its couplings to the others by the heat flux, and we gave that sum's delta function a Gaussian's standard deviation of 1.1 meV, which is four spacings of the lower half of the modes. The modes have Bose–Einstein statistics, and the structure is frozen at every temperature. Anharmonicity, the long free paths of sound waves, any electrons' heat and a film's interfaces are left out.", "known_error": "It usually reads low, and it failed its check on films. For about 55 bulk oxide glasses at room temperature, it gave a median 0.8 of the measured value, and 0.65 to 1.1 for eight in ten. About a quarter of those were measured as diffusivities, which we multiplied by our own heat capacities. For 19 oxide and nitride films the median was 0.8 too, but that range was 0.5 to 1.6, and it predicted the changes between one laboratory's films no better than assuming none. In–Zn and In–Ga–Zn oxides read 0.45 to 0.75, and no oxide of Hf or Zr could be checked. Other temperatures are nearly unchecked, and the cold values can be much lower still, as Si₃N₄'s was at 100 K.", "at_300_k_w_per_m_k": 0.912, "along_x_y_and_z_at_300_k_w_per_m_k": [0.909, 0.962, 0.867], "by_temperature_w_per_m_k": {"100 K": 0.414, "150 K": 0.593, "200 K": 0.733, "250 K": 0.837, "300 K": 0.912, "400 K": 1.01, "500 K": 1.06, "600 K": 1.09}}, "dielectric_response": {"method": "Perturbation theory in r²SCAN+rVV10 by our DFT code, on a shifted 2×2×2 mesh, with the ions' part from the harmonic modes at Γ. One soft mode can dominate that part in a cell.", "known_error": "These weren't themselves checked against measurements. In 356 oxide cells both constants were a median 2% above those of a method in VASP, whose static constant erred by about 25% against measured oxides. That one was 1.6 to 1.8 times too high for five of nine films with much La or Zr, and only 0.4 to 0.6 of the four highest measured constants, those of Nb₂O₅, SrTa₂O₆, LaLuO₃ and a bismuth borate.", "electronic_dielectric_constant": 4.37, "static_dielectric_constant": 24.6, "mean_born_charges_e": {"Al": 2.99, "Hf": 4.97, "O": -2.46, "Zr": 5.14}}, "run_times": ["r²SCAN+rVV10 relaxation, perturbation theory with a field and Allen–Feldman sums in our DFT code (103 atoms): 809 s on 16 vCPUs (AMD EPYC)."]}